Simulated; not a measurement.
{"step": "cyclo[C(C(C)2)CCC(CH3)(O)CHCH]* → cyclo[C(CC)CCC(CH3)(O)CHCH]* + C*", "face": "Ru(10-11)", "about": "Part of a network of reactions for the thermal atomic layer deposition of Ru on itself. The slab was cut from the crystal at rev-vdW-DF2's lattice (a = 2.711, c = 4.276 Å), and is 6.5 Å thick, with its lowest 50% of atoms held. In rev-vdW-DF2 its surface energy is 10% above that of the lowest face that was tried, (0001). In rev-vdW-DF2's tests of this slab with Cl, CO and an adatom, a finer k-mesh than the energies' moved an energy of adsorption by up to 0.02 eV (1.0%), a wider cell (where the site was the same) by 0.008 eV (0.4%), and more held layers by 0.09 eV (4.8%), where the percentages are of those energies' mean size.", "method": "Plane-wave PAW DFT in our DFT code. rev-vdW-DF2 made the structures and vibrations, from starts that learned potentials proposed, and r²SCAN+rVV10, optB88-vdW and RPBE are single points on those structures. optB88-vdW is close kin to rev-vdW-DF2, so their agreement shows little, and RPBE has no dispersion, so it binds large fragments too weakly. A star marks what is adsorbed. Each fragment is alone in its cell on a clean face, where a film that grows is crowded and rough. Energies are electronic, with no zero-point energy unless they say so. The slab is Ru96, with its lowest 48 atoms held, in a cell of 1.59 nm² by 25 Å, with a dipole correction. Its k-mesh is 2×2 shifted for structures and 2×2 shifted for energies, which are extrapolated from a Gaussian smearing of 0.2 eV. Each energy had a search for lower electronic states. rev-vdW-DF2's also tested for a magnet, and the other methods have spin only where it found one. Wavenumbers are with the slab held still, so by the reduced mass the stretch of a bond to one of its atoms is too low, by up to about half where that atom is much the lighter. Reactants and products are each at their lowest found, and apart, from runs that aren't among those timed here. Atoms count as bonded within 1.22 times the sum of their covalent radii plus 0.1 Å, and hollows of different stacking aren't told apart.", "search": "The learned potential PET-MAD began 18 scans and 40 guesses with the bonds half made, and refined the lowest, which it also tried at 24 other places. Another learned potential climbed from 32 copies of the lowest tops. DFT tried 1 of the lowest paths, and a lower one may exist. Moves between sites and conformers are taken to be faster than the step. One calculator jumped between all these structures, which is the likely cause of any warning on its trajectory's energy.", "known_errors": ["Against 15 barriers of small molecules on Ru, Rh, Ir and NiAl, derived from measurements (three are those of functionals that match molecular beams, one of them RPBE), the mean absolute error was 0.41 eV (46% of the mean size) in rev-vdW-DF2, 0.50 (55%) in r²SCAN+rVV10, 0.35 (39%) in optB88-vdW and 0.16 (18%) in RPBE. On average rev-vdW-DF2 put the 7 from the gas 0.56 eV (77%) too low, the 5 splittings on the surface 0.29 eV (31%) too low and the 3 recombinations 0.28 eV (22%) too high. In rev-vdW-DF2, 29 differences between them of over 0.2 eV (0.87 on average) were 58% off, and 86% had the right sign. So rev-vdW-DF2 missed our pass mark (0.2 eV and 25%, with differences under 50% off and 85% right in sign). RPBE met it. Trends between faces are barely tested. No measured case had a halogen, a precursor or a large ligand, or was on Mo or a silicide.", "A random 162 steps were searched again on PET-MAD alone, about three times as hard and from another seed. In rev-vdW-DF2 its top was over 0.1 eV lower (about 14% of a typical barrier) in 24, and that much higher in 11. Only 10 of the lower ones were converged saddles that lead to the products, and those were at most 0.5 eV lower.", "As a test of the program alone, VASP made r²SCAN+rVV10 single points on the same structures for 1099 steps of smaller fragments without spin. Its barriers differed from our DFT code's by a mean 0.004 eV (0.6% of their mean size), and by at most 0.03."], "outcome": "The top is a saddle that was converged on DFT's forces, with a negative curvature along its mode. DFT relaxations from its two sides gave the structures before and after it. Those could stop at 0.05 eV/Å, so either may be a shelf and no true minimum.", "top_above_the_reactants_eV": {"rev-vdW-DF2": 0.72, "r²SCAN+rVV10": 0.71, "optB88-vdW": 0.71, "RPBE": 0.74, "range": "0.03 eV, 4% of their mean size (0.01 eV without RPBE)"}, "reaction_energy_eV": {"rev-vdW-DF2": -0.71, "r²SCAN+rVV10": -0.84, "optB88-vdW": -0.67, "RPBE": -0.7, "range": "0.17 eV, 23% of their mean size (0.17 eV without RPBE)", "signs": "agree"}, "rates": {"about": "By transition-state theory, at kT/h over the highest in free energy of the top and the two sides, with no tunnelling, diffusion or count of equivalent paths. Where two fragments meet, a constant is per site, and is to be multiplied by both coverages. The adsorbate's atoms vibrate harmonically on a rigid slab, with imaginary modes and those under 50 cm⁻¹ raised to that, which understates the entropy of what is loosely bound.", "°C": [200, 300, 400], "forward": {"rev-vdW-DF2_zero_point_change_to_the_top_eV": -0.07, "rev-vdW-DF2_prefactor_over_the_top_at_300_°C_per_s": "1.5e+13", "log10_rate_constant_per_s": {"rev-vdW-DF2": [6.2, 7.5, 8.4], "r²SCAN+rVV10": [6.3, 7.6, 8.5], "optB88-vdW": [6.3, 7.5, 8.4], "RPBE": [5.9, 7.3, 8.2], "range": [0.4, 0.3, 0.3], "range_without_RPBE": [0.1, 0.1, 0.1]}}, "backward": {"rev-vdW-DF2_zero_point_change_to_the_top_eV": 0.0, "rev-vdW-DF2_prefactor_over_the_top_at_300_°C_per_s": "6.0e+12", "log10_rate_constant_per_s": {"rev-vdW-DF2": [-2.5, 0.2, 2.1], "r²SCAN+rVV10": [-3.7, -0.8, 1.2], "optB88-vdW": [-1.9, 0.7, 2.5], "RPBE": [-2.6, 0.1, 2.0], "range": [1.8, 1.5, 1.3], "range_without_RPBE": [1.8, 1.5, 1.3]}}}, "in_rev-vdW-DF2": {"apart": {"cyclo[C(C(C)2)CCC(CH3)(O)CHCH]*": "C to 4 Ru; C to 1 Ru (×3); C to 3 Ru; C to 2 Ru (×2); O to 2 Ru", "C*": "C to 5 Ru", "cyclo[C(CC)CCC(CH3)(O)CHCH]*": "C to 4 Ru; C to 2 Ru (×3); C to 1 Ru (×3); O to 2 Ru"}, "along_the_path": {"before": {"eV_against_the_top_on_the_structures_mesh": -0.73, "parting_C1–C2_Å": 1.53, "bonded": "C to 4 Ru; C to 1 Ru (×3); C to 3 Ru; C to 2 Ru (×2); O to 2 Ru"}, "top": {"eV_against_the_top_on_the_structures_mesh": 0.0, "parting_C1–C2_Å": 2.31, "bonded": "C to 4 Ru; C to 1 Ru (×4); C to 3 Ru; C to 2 Ru (×2); O to 2 Ru"}, "after": {"eV_against_the_top_on_the_structures_mesh": -0.13, "parting_C1–C2_Å": 2.87, "bonded": "C to 5 Ru; C to 1 Ru (×4); C to 3 Ru (×2); C to 2 Ru; O to 2 Ru"}}, "at_the_top": {"bonds_to_the_slab_Å": {"C1–Ru(s)": [2.05, 2.05, 2.06, 2.09], "C2–Ru(s)": [2.17], "C3–Ru(s)": [1.93, 2.16, 2.16], "C4–Ru(s)": [2.53], "C5–Ru(s)": [2.08, 2.12], "C6–Ru(s)": [2.14, 2.15], "O12–Ru(s)": [2.06, 2.12], "C13–Ru(s)": [2.18], "C15–Ru(s)": [2.27]}, "own_bonds_Å": {"C2–C3": 1.39, "C2–C4": 1.43, "C4–C5": 1.47, "C5–C6": 1.41, "C6–C7": 1.53, "C7–C8": 1.53, "C7–O12": 1.46, "C7–C13": 1.54, "C4–C15": 1.47, "C13–C15": 1.44}, "bader_charge_e": -2.38, "bader_charges_e": {"C1": -0.66, "C2": -0.13, "C3": -0.45, "C4": -0.04, "C5": -0.27, "C6": -0.32, "C7": 0.47, "C8": 0.03, "O12": -0.94, "C13": -0.13, "C15": -0.11}, "work_function_eV": {"clean": 5.2, "with_it": 4.89}, "d_band_centre_of_the_bonded_atoms_when_clean_eV": -1.37, "largest_move_of_a_slab_atom_Å": 0.24, "wavenumbers_cm-1": "138i 152 162 204 230 253 283 286 324 339 397 422 443 451 466 474 483 528 551 566 568 613 649 708 742 795 835 849 899 924 1031 1044 1085 1123 1155 1177 1268 1281 1323 1347 1363 1423 1432 2944 3015 3023 3025 3038", "structure_Å": "C1 0.00 0.00 0.67; C2 1.97 0.13 1.88; C3 2.79 -0.86 1.33; C4 2.51 1.45 1.84; C5 3.94 1.49 1.49; C6 4.68 2.69 1.44; C7 4.14 3.91 2.20; C8 4.68 3.98 3.62; H9 4.29 4.88 4.12; H10 5.77 4.02 3.60; H11 4.36 3.09 4.19; O12 4.58 5.12 1.51; C13 2.60 3.93 2.17; H14 2.19 4.75 2.77; C15 1.83 2.72 2.11; H16 0.87 2.66 2.64; Ru(s) 1.85 0.24 -0.28; Ru(s) 0.13 -1.85 -0.22; Ru(s) -0.19 1.94 0.04; Ru(s) -1.95 -0.17 0.06; Ru(s) 4.47 -0.11 0.19; Ru(s) 2.78 -2.32 0.07; Ru(s) 3.61 2.33 -0.39; Ru(s) 6.20 2.02 0.09; Ru(s) 5.37 4.49 -0.29; Ru(s) 3.34 6.13 0.12; Ru(s) 1.62 3.96 0.23"}}, "notes": ["Whatever has over nine atoms other than H is in a wider cell than the rest. Each energy is taken against its own cell's clean slab."], "run_times": ["a search for a fragment's poses with the learned potential PET-MAD (112 atoms): 790 s on 16 vCPUs (Intel Xeon).", "a search for a step's saddles with the learned potential PET-MAD (112 atoms): 1,122 s on 16 vCPUs (Intel Xeon).", "rev-vdW-DF2 search for a saddle and its ends in our DFT code, with the learned potential PET-MAD choosing the steps (112 atoms): 568 s on 16 vCPUs (AMD EPYC).", "rev-vdW-DF2 relaxation of a slab in our DFT code (96 atoms): 107 s on 16 vCPUs (Intel Xeon).", "rev-vdW-DF2 single point on a slab in our DFT code, with a search for lower electronic states, 3 runs (96 to 112 atoms): 45 to 665 s each on 16 vCPUs (AMD EPYC, Intel Xeon).", "r²SCAN+rVV10 single point on a slab in our DFT code, with a search for lower electronic states, 2 runs (96 to 112 atoms): 422 to 511 s each on 16 vCPUs (Intel Xeon).", "optB88-vdW single point on a slab in our DFT code, with a search for lower electronic states, 2 runs (96 to 112 atoms): 58 to 59 s each on 16 vCPUs (AMD EPYC).", "RPBE single point on a slab in our DFT code, with a search for lower electronic states, 2 runs (96 to 112 atoms): 39 to 115 s each on 16 vCPUs (AMD EPYC, Intel Xeon).", "searches for saddles and their ends with a learned potential, and not DFT (112 atoms): 18 s on one shared H100.", "rev-vdW-DF2 force constants of an adsorbate by finite differences in our DFT code, 3 runs (112 atoms): 1,384 to 6,699 s each on 16 vCPUs (AMD EPYC, Intel Xeon)."]}